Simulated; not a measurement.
{"material": "amorphous SiO₂/largely crystalline HfO₂ with an oxide layer of Sr, at 10.9×10¹⁴ cations/cm²", "family": "thinner and thicker dipole layers between amorphous silica and largely crystalline hafnia", "design": {"dopant": "Sr", "codopant": null, "share": 50, "cations": 12}, "added_cations_1e14_per_cm2": {"Sr": 10.88}, "method": "Learned potentials made this structure. NEP89 quenched the two films, and PET-MAD relaxed them, and then, with every mass set to 25 u, melted the middle of the stack at 5000 K, held it at 3200 K for 4.5 ps, cooled it to 1400 K in 9 ps and then to 100 K, and relaxed it. r²SCAN at 500 eV (PAW, Γ point, dipole correction) then relaxed it for up to 12 steps, towards 0.12 eV/Å. Atoms tagged 0 stayed where the potentials put them, and those tagged 2 moved as one body. The undoped stacks' and crystalline oxides' values were calculated beforehand in the DFT code, with the same PAW files. A threshold shift is the vacuum step of a blank, which is the same stack with a layer of HfO₂, less this stack's. The blank's layer has as many cations as this one. What HSE06 adds to the blank is taken from a blank with eight. No cell was tested for whether bonds still join the silica to the hafnia.", "check_against_measurements": "At this dose the method failed its check. With La, Al and Y, mean shifts from the blank were 0.37 V off, where predicting no shift gives 0.29, though the three came out in the measured order. From the stack with no layer, which wasn't the check's zero, they were 0.20 V off. The measured values were interpolated or scaled from other doses, and the other elements and quantities are unchecked at this one. Measured with Sr alone, in other stacks: the most negative of five caps of unknown dose (Kirsch et al., Applied Physics Letters, 2008), whose shifts were 0.25 to 0.6 V in size (Sivasubramani et al., VLSI Symposium 2007).", "limits": "There is no silicon channel, gate metal or fixed charge, and the layer was put at the interface by hand. The potentials have no explicit long-range electrostatics. PET-MAD's energies favour large dipoles more than r²SCAN's do, so it probably exaggerates differences between layers. The slab's free faces can set its gap. The melt's height is fixed by an assumed volume for each oxide, which the added thickness mostly repeats.", "note": "This is one small glass. Its step scatters from glass to glass by 0.6 to 1.2 V, depending on the layer, so only the mean of many is a prediction. A state's shares are as the DFT code divides it among the atoms, and another division would give other shares.", "zero_of_the_shifts": "The blank only adds HfO₂ to HfO₂, which should shift nothing, yet its vacuum step lies 0.41 ± 0.05 V from that of the stack with no layer, for an unknown cause. So the zero of these shifts is unsure by about that much, and those from the blank were mostly more negative than the measured ones.", "threshold_shift_of_all_cells_V": {"mean": -1.608, "standard_error": 0.092, "cells": 128, "mean_from_the_stack_with_no_layer": -1.198}, "r2SCAN": {"vacuum_step_hafnia_less_silica_eV": -1.818, "slab_gap_eV": 2.899, "highest_filled_state_shares": {"O": 0.95, "Si": 0.04, "Hf": 0.0, "Sr": 0.01}, "lowest_empty_state_shares": {"O": 0.39, "Si": 0.0, "Hf": 0.61, "Sr": 0.0}, "threshold_shift_V": -0.021, "largest_force_left_eV_per_angstrom": 0.085, "dopants": {"Sr": {"effective_coordination_number": 5.47, "oxygen_bond_angstrom": 2.526, "share_of_its_oxygens_on_Si": 0.61, "share_of_its_oxygens_on_Hf": 0.45}}, "Si_O_Si_bridges": 39, "oxygens_on_one_Si": 18, "O_O_bonds": 0}, "structure_from_the_learned_potentials": {"cell_angstrom": [10.5, 10.5, 30.0], "elements": "O O O O O Si Si O O O O O O O Si O O Si O O O Si Si Si Si O O Si O O O Si O Si O O O O O O O Si O O O Si O Si O O Si Si O O Si O Si O O Si Si O O O Si O Si O O Si O Si O O O O Hf Hf O Hf Hf O O O O O O O O Hf O O Hf Hf O Hf O Hf Hf O O O Hf O Hf Hf O Hf O Hf O O O O Hf O Hf Hf O Hf O Hf O Hf O O O O O O O O O O O O O O O Hf Hf Hf O O O O O O Sr O O O Sr Sr Sr Sr Sr O O Sr Sr O O Sr O Sr Sr Sr", "tags": "000100001100000111100001011101001111100100100110101111101101001110011110211212212211111222212122211111211222112122121222111211122212112221212112111111111111111111111111", "positions_angstrom": [[8.595, 2.858, 5.062], [7.49, 2.323, 7.373], [4.572, 2.184, 7.657], [5.359, 7.345, 12.05], [8.938, 7.068, 8.314], [7.246, 3.088, 5.964], [4.482, 1.883, 6.068], [7.182, 4.684, 6.246], [7.814, 3.19, 11.643], [3.863, 0.252, 10.16], [0.291, 10.341, 7.727], [3.583, 8.041, 5.61], [9.866, 8.601, 6.021], [5.073, 6.066, 6.175], [10.054, 2.414, 5.665], [10.089, 4.478, 11.644], [2.098, 4.736, 14.888], [4.737, 0.522, 11.539], [2.834, 0.013, 16.942], [5.875, 2.416, 5.384], [7.478, 7.368, 6.212], [3.532, 6.531, 6.214], [8.811, 2.454, 8.295], [5.743, 8.365, 10.875], [6.568, 6.095, 6.749], [8.862, 3.709, 9.286], [1.954, 9.042, 10.105], [5.524, 5.876, 12.74], [2.935, 6.519, 7.735], [3.506, 4.864, 9.607], [10.207, 0.818, 5.327], [3.209, 9.513, 6.198], [2.64, 7.376, 14.556], [0.694, 9.379, 11.102], [0.769, 0.28, 11.904], [3.941, 0.487, 12.916], [8.979, 1.146, 9.249], [2.65, 5.409, 5.401], [6.499, 6.269, 8.37], [5.417, 2.014, 11.251], [4.184, 0.282, 5.823], [2.167, 3.931, 5.942], [1.074, 5.411, 9.765], [8.343, 9.506, 7.839], [10.048, 2.59, 7.275], [7.703, 6.743, 9.338], [4.113, 5.467, 13.443], [9.527, 10.202, 8.737], [8.148, 5.759, 10.569], [0.786, 3.398, 5.238], [2.575, 5.931, 13.88], [4.249, 0.78, 17.081], [9.87, 9.414, 10.093], [4.569, 8.354, 9.778], [1.256, 4.748, 11.3], [2.064, 4.099, 7.576], [3.351, 9.354, 9.396], [1.642, 5.808, 12.508], [1.741, 9.798, 5.603], [8.75, 4.254, 10.778], [8.673, 8.107, 7.045], [3.147, 9.31, 7.8], [0.534, 8.239, 12.188], [0.212, 9.569, 15.554], [9.268, 8.867, 15.286], [3.262, 2.797, 5.537], [2.335, 5.307, 8.647], [7.178, 8.015, 10.211], [5.826, 3.022, 13.599], [6.203, 3.229, 12.062], [8.669, 9.213, 13.768], [0.245, 10.005, 6.137], [3.997, 2.698, 24.871], [4.786, 2.671, 21.1], [5.023, 4.456, 19.086], [1.555, 2.697, 24.932], [0.789, 2.742, 19.251], [2.705, 4.447, 24.506], [9.205, 7.946, 22.917], [6.714, 3.028, 15.558], [0.116, 6.196, 23.407], [9.246, 9.702, 24.867], [5.282, 6.099, 21.263], [2.061, 1.404, 20.057], [10.496, 6.146, 21.322], [5.152, 9.734, 21.312], [3.033, 9.403, 19.946], [9.245, 2.701, 24.87], [6.804, 2.699, 24.924], [2.704, 0.946, 24.505], [6.485, 0.949, 23.106], [7.835, 1.559, 14.666], [7.951, 4.448, 24.498], [3.899, 4.568, 20.797], [1.555, 9.695, 24.93], [0.118, 2.698, 23.401], [9.207, 0.955, 22.914], [7.064, 6.157, 15.776], [3.811, 0.741, 20.63], [7.465, 6.476, 17.781], [5.187, 7.55, 19.059], [9.954, 1.132, 18.988], [2.704, 7.945, 24.507], [4.581, 1.276, 18.726], [1.286, 6.104, 19.454], [5.366, 6.199, 23.397], [6.48, 4.449, 23.107], [7.951, 7.948, 24.499], [2.006, 3.37, 11.556], [6.243, 2.598, 19.203], [3.957, 0.949, 22.92], [10.265, 4.671, 19.144], [6.804, 6.199, 24.923], [3.998, 9.701, 24.877], [9.417, 8.018, 20.779], [3.956, 7.953, 22.92], [4.186, 8.012, 20.736], [7.954, 0.949, 24.497], [1.233, 0.948, 23.116], [0.12, 9.696, 23.4], [2.281, 4.135, 19.716], [9.115, 4.648, 20.817], [8.022, 6.485, 20.617], [5.367, 2.698, 23.398], [5.935, 7.737, 15.709], [9.16, 7.192, 15.35], [10.067, 2.768, 21.131], [1.231, 4.449, 23.12], [1.557, 6.196, 24.938], [4.0, 6.199, 24.874], [10.452, 9.735, 21.325], [6.805, 9.699, 24.925], [7.257, 1.437, 20.352], [8.222, 9.435, 20.116], [9.202, 4.454, 22.915], [3.953, 4.453, 22.917], [9.246, 6.198, 24.878], [0.922, 2.924, 17.314], [1.233, 7.943, 23.118], [9.043, 0.723, 20.728], [5.366, 9.7, 23.401], [6.493, 5.956, 19.384], [5.647, 4.764, 16.087], [6.482, 7.95, 23.108], [4.455, 2.105, 16.126], [2.816, 6.454, 20.703], [2.079, 6.255, 17.686], [7.452, 4.121, 19.852], [8.999, 0.852, 12.551], [8.265, 4.295, 15.666], [5.714, 4.697, 11.602], [8.297, 9.612, 16.347], [6.934, 9.049, 18.109], [1.906, 9.525, 13.859], [9.376, 1.356, 16.556], [10.491, 5.177, 16.39], [3.796, 7.989, 16.735], [6.863, 5.961, 13.632], [0.125, 7.748, 19.216], [6.396, 9.886, 14.622], [3.299, 2.869, 13.6], [7.072, 2.293, 17.448], [5.926, 9.866, 11.552], [9.193, 6.943, 12.795], [5.348, 10.161, 16.762], [3.375, 4.177, 17.057], [3.291, 2.601, 9.437], [1.151, 9.862, 18.53]]}, "structure_after_r2SCAN": {"cell_angstrom": [10.5, 10.5, 30.0], "elements": "O O O O O Si Si O O O O O O O Si O O Si O O O Si Si Si Si O O Si O O O Si O Si O O O O O O O Si O O O Si O Si O O Si Si O O Si O Si O O Si Si O O O Si O Si O O Si O Si O O O O Hf Hf O Hf Hf O O O O O O O O Hf O O Hf Hf O Hf O Hf Hf O O O Hf O Hf Hf O Hf O Hf O O O O Hf O Hf Hf O Hf O Hf O Hf O O O O O O O O O O O O O O O Hf Hf Hf O O O O O O Sr O O O Sr Sr Sr Sr Sr O O Sr Sr O O Sr O Sr Sr Sr", "tags": "000100001100000111100001011101001111100100100110101111101101001110011110211212212211111222212122211111211222112122121222111211122212112221212112111111111111111111111111", "positions_angstrom": [[8.595, 2.858, 5.062], [7.49, 2.323, 7.373], [4.572, 2.184, 7.657], [5.378, 7.395, 12.006], [8.938, 7.068, 8.314], [7.246, 3.088, 5.964], [4.482, 1.883, 6.068], [7.182, 4.684, 6.246], [7.748, 3.18, 11.541], [3.839, 0.23, 10.098], [0.291, 10.341, 7.727], [3.583, 8.041, 5.61], [9.866, 8.601, 6.021], [5.073, 6.066, 6.175], [10.054, 2.414, 5.665], [10.06, 4.46, 11.589], [2.057, 4.665, 14.648], [4.748, 0.52, 11.432], [2.632, -0.095, 16.468], [5.875, 2.416, 5.384], [7.478, 7.368, 6.212], [3.532, 6.531, 6.214], [8.811, 2.454, 8.295], [5.77, 8.38, 10.805], [6.568, 6.095, 6.749], [8.869, 3.732, 9.24], [1.955, 8.998, 10.091], [5.502, 5.86, 12.572], [2.935, 6.519, 7.735], [3.454, 4.858, 9.657], [10.207, 0.818, 5.327], [3.209, 9.513, 6.198], [2.55, 7.324, 14.392], [0.717, 9.373, 11.098], [0.768, 0.286, 11.874], [3.992, 0.427, 12.823], [8.982, 1.15, 9.257], [2.65, 5.409, 5.401], [6.499, 6.269, 8.37], [5.367, 2.017, 11.088], [4.184, 0.282, 5.823], [2.167, 3.931, 5.942], [1.009, 5.4, 9.664], [8.343, 9.506, 7.839], [10.048, 2.59, 7.275], [7.707, 6.739, 9.32], [4.095, 5.474, 13.277], [9.527, 10.202, 8.737], [8.125, 5.746, 10.535], [0.786, 3.398, 5.238], [2.545, 5.895, 13.689], [4.062, 0.631, 16.685], [9.871, 9.419, 10.097], [4.588, 8.342, 9.725], [1.218, 4.712, 11.177], [2.064, 4.099, 7.576], [3.344, 9.319, 9.381], [1.637, 5.804, 12.318], [1.741, 9.798, 5.603], [8.719, 4.242, 10.737], [8.673, 8.107, 7.045], [3.147, 9.31, 7.8], [0.557, 8.244, 12.185], [0.046, 9.435, 15.442], [9.121, 8.735, 15.078], [3.262, 2.797, 5.537], [2.335, 5.307, 8.647], [7.214, 8.027, 10.179], [5.678, 3.066, 13.394], [6.125, 3.257, 11.881], [8.58, 9.087, 13.548], [0.245, 10.005, 6.137], [3.84, 2.452, 24.477], [4.646, 2.423, 20.716], [4.893, 4.231, 18.739], [1.399, 2.452, 24.537], [0.657, 2.506, 18.866], [2.548, 4.201, 24.112], [9.048, 7.701, 22.523], [6.606, 2.894, 15.278], [-0.04, 5.95, 23.013], [9.089, 9.456, 24.473], [5.139, 5.868, 20.88], [1.91, 1.159, 19.684], [10.355, 5.902, 20.934], [4.985, 9.488, 20.914], [2.917, 9.159, 19.458], [9.088, 2.456, 24.476], [6.647, 2.453, 24.53], [2.547, 0.701, 24.111], [6.328, 0.704, 22.712], [7.657, 1.421, 14.319], [7.794, 4.203, 24.104], [3.758, 4.336, 20.422], [1.399, 9.45, 24.536], [-0.038, 2.453, 23.007], [9.051, 0.709, 22.519], [7.002, 6.021, 15.543], [3.657, 0.501, 20.225], [7.414, 6.376, 17.524], [5.048, 7.305, 18.689], [9.813, 0.91, 18.605], [2.547, 7.7, 24.113], [4.403, 1.084, 18.334], [1.138, 5.871, 19.108], [5.21, 5.954, 23.003], [6.324, 4.204, 22.713], [7.795, 7.702, 24.105], [1.908, 3.302, 11.425], [6.097, 2.374, 18.854], [3.8, 0.704, 22.525], [10.133, 4.432, 18.76], [6.648, 5.954, 24.528], [3.841, 9.456, 24.482], [9.258, 7.78, 20.385], [3.799, 7.707, 22.526], [4.018, 7.775, 20.338], [7.797, 0.704, 24.102], [1.076, 0.702, 22.721], [-0.037, 9.451, 23.006], [2.15, 3.901, 19.337], [8.978, 4.404, 20.426], [7.872, 6.226, 20.306], [5.21, 2.453, 23.004], [5.831, 7.559, 15.452], [9.055, 7.063, 15.136], [9.935, 2.527, 20.75], [1.074, 4.204, 22.726], [1.401, 5.951, 24.544], [3.843, 5.954, 24.48], [10.304, 9.488, 20.934], [6.648, 9.454, 24.531], [7.117, 1.195, 19.975], [8.078, 9.206, 19.744], [9.045, 4.209, 22.52], [3.797, 4.207, 22.523], [9.089, 5.952, 24.484], [0.812, 2.705, 16.941], [1.076, 7.697, 22.724], [8.91, 0.488, 20.344], [5.209, 9.454, 23.007], [6.376, 5.734, 19.03], [5.588, 4.628, 15.901], [6.326, 7.704, 22.714], [4.304, 1.976, 15.78], [2.668, 6.211, 20.355], [1.961, 6.062, 17.37], [7.343, 3.89, 19.419], [8.847, 0.681, 12.252], [8.18, 4.117, 15.408], [5.667, 4.722, 11.386], [8.101, 9.482, 16.081], [6.714, 8.932, 17.808], [1.868, 9.556, 13.894], [9.222, 1.198, 16.205], [10.407, 5.004, 16.052], [3.711, 7.793, 16.492], [6.87, 5.848, 13.417], [-0.015, 7.514, 18.844], [6.25, 9.706, 14.31], [3.2, 2.767, 13.436], [6.919, 2.039, 17.116], [5.976, 9.903, 11.426], [9.214, 6.899, 12.611], [5.133, 9.983, 16.395], [3.274, 4.015, 16.784], [3.23, 2.569, 9.385], [0.964, 9.619, 18.054]]}, "run_times": ["melt and quench of 2 cells with the learned potential PET-MAD, 64 runs (168 atoms): 3,206 to 5,577 s each on 4 vCPUs (AMD EPYC, Intel Xeon).", "r²SCAN relaxation, 128 runs (168 atoms): 98 to 1,326 s each on 16 vCPUs (AMD EPYC, Intel Xeon).", "HSE06 single point, 4 runs (168 atoms): 426 to 1,154 s each on 16 vCPUs (AMD EPYC, Intel Xeon)."]}